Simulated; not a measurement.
{"what": "The passage of one Se atom through graphene with no defect.", "series": ["Non-metal atoms through graphene with no defect (the atom changes)", "Se atoms through openings in graphene (the opening changes)", "Se atoms through sheets with no defect (the sheet changes)"], "method": "Plane-wave PAW DFT in VASP 6.6.1, with Gaussian smearing of 0.05 eV, and a correction of the energy for the cell's dipole. Structures, and every value that names no other method, are from r²SCAN+rVV10 on a shifted 2×2 k-mesh, at its own lattice constant. Structures, paths and vibrations are on quicker settings (450 eV, coarser grids and softer datasets), and the values under energies are single points at 500 eV. At each minimum and top the next lower total moment was tried too. So was the next higher, if the free guest and the empty sheet have that much, if moments were opposed, or if the gap for turning a spin was under 1.2 eV. Where a low-lying state had two or more unpaired electrons on separate atoms, one start with those opposed was tried as well. The values of HSE06+D3(BJ), rev-vdW-DF2, RPBE+D3(0) are single points at those structures, from r²SCAN+rVV10's lowest spin state and any of another total within 0.4 eV, and not their own minima or saddles. D3 is added by the library dftd3, with no three-body term. Each value under energies includes the change that r²SCAN+rVV10 gave on a shifted 4×4 k-mesh. The periodic cell is neutral, with one guest, and the sheet free-standing, with no substrate or field. Spin is collinear, with no spin–orbit coupling. Energies are static, with no zero-point or thermal terms, except where they say so.", "search": "The learned potential PET-MAD-S 1.6 proposed the structures: it dropped the atom on up to ten spots of each face (or of one, where they're alike) and put it at 16 random places in the sheet, all within 2.3 Å of the cell's middle, and relaxed 6 ways through, of which 1 had its minima relaxed in DFT. The minima and tops given here were then relaxed in r²SCAN+rVV10, with every atom free and the cell fixed, by our own optimiser. A hop's images were roughly relaxed across it, each with a spring to its proposed place, and its saddle was then converged with no spring. A saddle's order was tested only in the guest's own vibrations. The atom was also dropped on any of the usual sites that those lacked in r²SCAN+rVV10 itself, and straight over the potential's best landing if that lay within the sheet and no other drop had reached it. The path is the lowest over all those hops, which may be joined through copies by symmetry. Hops that looked far lower than the highest weren't climbed. No path was tried on which the atom stays behind in place of one of the sheet's, or carries one away, so a lower route may exist.", "lab_check": "This kind missed its only measured barrier: r²SCAN+rVV10 gives 4.2 eV for H through flat graphene, four times the 1.0 eV that one lab infers for it (Sun et al., arXiv:1912.09220), perhaps of another process. H's binding to graphene is within 3% of a value inferred from its lifetime on graphite, and Si's bond in graphene's vacancy within 4% of its imaged length. Six of seven observed sites or moments are right. The exception is H on h-BN, which is seen on B in a thin film, and here rests unbonded. Nothing is checked for the chalcogenides, or for a barrier at a defect.", "known_errors": "The search can miss a lower path or minimum. Two random cases that were searched again, harder and from another seed, gave the same within 1 meV, which is too few to say how often. The cell's size is still untested for atoms. The other functionals are at the main one's lattice constant, so part of their spread is strain. In graphene and h-BN, RPBE gains about 0.8 eV for each Å by which the sheet's bonds lengthen in all, which can be most of a low barrier, and rev-vdW-DF2 a third of that. ", "definitions": "A minimum counts if the guest has pulled none of the sheet's atoms from its place, or else only where no other was found. A landing is the lowest such one that an atom dropped from that side relaxed into, which can lie within the sheet, or any lower one on the paths at over 0.5 Å from the middle on that side, if the way from there has the same top. A barrier is the path's top over that landing, so it leaves out the energy to get away again afterwards. The binding energy is the free atom's and the empty sheet's, less that of the deepest minimum that counts, which needn't lie on the path. A height is over the sheet's middle plane, as that lies about the atom. ", "empty_sheet": {"cell": "C72", "lattice_constant_A": 2.456, "faces_are_alike": true, "widest_straight_channel_radius_to_the_nuclei_A": 1.42, "buckling_A": 0.02, "cell_moment_muB": 0}, "free_atom_moment_muB": {"r²SCAN+rVV10": 2.0, "HSE06+D3(BJ)": 2.0, "rev-vdW-DF2": 2.0, "RPBE+D3(0)": 2.0}, "outcome": "In r²SCAN+rVV10 the top lies 11.3 eV over the free atom, so a landed atom leaves the sheet more easily than it passes, unless leaving has as high a barrier, which wasn't calculated. In r²SCAN+rVV10 the cell's moment is 2 μB at the upper landing and 0 at the top, so the barrier assumes that the spin changes freely on the way.", "energies": {"barrier_from_above_eV": {"r²SCAN+rVV10": 11.52, "HSE06+D3(BJ)": 11.89, "rev-vdW-DF2": 10.92, "RPBE+D3(0)": 10.88}, "binding_energy_eV": {"r²SCAN+rVV10": 0.2, "HSE06+D3(BJ)": 0.22, "rev-vdW-DF2": 0.25, "RPBE+D3(0)": 0.22}, "top_over_the_free_atom_eV": {"r²SCAN+rVV10": 11.31, "HSE06+D3(BJ)": 11.66, "rev-vdW-DF2": 10.67, "RPBE+D3(0)": 10.65}}, "agreement": {"barrier_from_above": "The 4 functionals span 1.01 eV (9% of r²SCAN+rVV10's value), and agree on the sign.", "binding_energy": "The 4 functionals span 0.050 eV (25% of r²SCAN+rVV10's value), and agree on the sign.", "top_over_the_free_atom": "The 4 functionals span 1.01 eV (9% of r²SCAN+rVV10's value), and agree on the sign."}, "the_guest's_vibrations_per_cm": {"about": "Harmonic, and negative where imaginary. The sheet is held still, so the top's lowest, which is taken as the one along the path, can be real. Those under about 100, or 200 for H, are within the noise.", "at_the_landing_from_above": [-19, -16, 48], "at_the_top": [-181, 315, 411]}, "what_zero_point_energy_would_add_to_the_barrier_eV": 0.04, "rates": {"about": "Passages a second of an atom at the upper landing, by harmonic transition-state theory with no tunnelling: the prefactor times exp(−barrier/kT). The prefactor has only the guest's own vibrations and zero-point energy, with the sheet held still and soft or imaginary modes taken as at least 50 cm⁻¹, so it's rough, by a factor of ten or more. It leaves out getting away on the far side, and the atom's leaving, pairing or etching the sheet by easier ways.", "at_25_C": {"log10_of_the_prefactor_per_s": 10.4, "log10_of_the_rate_per_s": {"r²SCAN+rVV10": -184.4, "HSE06+D3(BJ)": -190.6, "rev-vdW-DF2": -174.2, "RPBE+D3(0)": -173.6}, "spread_in_decades": 17.1}, "at_400_C": {"log10_of_the_prefactor_per_s": 10.4, "log10_of_the_rate_per_s": {"r²SCAN+rVV10": -75.8, "HSE06+D3(BJ)": -78.6, "rev-vdW-DF2": -71.3, "RPBE+D3(0)": -71.0}, "spread_in_decades": 7.6}}, "landing_from_above": {"height_A": 3.21, "nearest_neighbours_A": {"C": [3.5, 3.5, 3.51, 3.51, 3.52, 3.52]}, "moment_in_the_guest's_paw_sphere_muB": 1.09, "guest_bader_charge_e": -0.04, "largest_move_of_a_sheet_atom_A": 0.03, "cell_moment_muB": {"r²SCAN+rVV10": 2.0, "HSE06+D3(BJ)": 2.0, "rev-vdW-DF2": 1.99, "RPBE+D3(0)": 1.98}}, "top_of_the_path": {"height_A": -0.15, "nearest_neighbours_A": {"C": [1.83, 1.83, 1.91, 1.91]}, "moment_in_the_guest's_paw_sphere_muB": 0.0, "guest_bader_charge_e": 0.81, "largest_move_of_a_sheet_atom_A": 2.16, "sheet_bonds_opened": ["C–C from 1.42 to 3.01 Å", "C–C from 1.42 to 3.01 Å"], "cell_moment_muB": 0, "energy_of_deforming_the_sheet_alone_eV": 14.7}, "path": {"about": "From above to below, in r²SCAN+rVV10 on the quicker settings and the coarser mesh. Energies count from the landing from above, and the images' include the smearing's entropy. Images are only roughly relaxed, on springs, and can lie a few per cent over a saddle. Of two humps in a hop that mirror each other only one was climbed.", "steps": [{"minimum_eV": 0.0, "height_A": 3.21, "nearest_neighbours_A": {"C": [3.5, 3.5, 3.51, 3.51, 3.52, 3.52]}}, {"hop": "not climbed, as it looked far lower than the highest"}, {"minimum_eV": 0.1, "height_A": 2.19, "nearest_neighbours_A": {"C": [2.13, 2.13]}}, {"hop": "climbed", "top_eV": 11.47, "images_height_A": [2.19, 2.13, 2.0, 1.79, 1.97, 1.86, 1.76, 1.54, 1.18, 0.72, 0.27, -0.16, -0.15, -0.74, -1.13, -1.32, -1.49, -1.73, -1.94, -1.99, -2.19, -2.2, -2.19], "images_eV": [0.1, 0.27, 0.96, 2.77, 3.59, 6.67, 6.7, 7.11, 7.89, 8.75, 9.5, 10.15, 11.47, 9.61, 8.55, 8.34, 8.51, 9.61, 5.41, 2.06, 0.71, 0.23, 0.1], "images_cell_moment_muB": [0.0, 0.0, 0.0, 0.0, 2.0, 0.0, 0.0, 0.0, 0.0, 0.0, 0.0, 0.0, 0.0, 0.0, 0.0, 0.0, 0.0, 0.0, 0.0, 0.0, 0.0, 0.0, 0.0], "its_dips_relaxed": [{"minimum_eV": 8.34, "height_A": -1.33, "nearest_neighbours_A": {"C": [1.89, 1.89, 2.04, 2.04]}}]}, {"minimum_eV": 0.1, "height_A": -2.19, "nearest_neighbours_A": {"C": [2.13, 2.13]}}, {"hop": "not climbed, as it looked far lower than the highest"}, {"minimum_eV": 0.0, "height_A": -3.21, "nearest_neighbours_A": {"C": [3.5, 3.5, 3.51, 3.51, 3.52, 3.52]}}]}, "structures": {"about": "Cartesian positions in Å, from r²SCAN+rVV10, of the guest and then of 24 of the sheet's atoms about its way.", "cell": [[14.737, 0.0, 0.0], [-7.368, 12.762, 0.0], [0.0, 0.0, 14.0]], "empty": ["C 0.00 1.42 0.00", "C 1.23 0.71 0.01", "C -1.23 3.55 0.00", "C 0.00 2.84 0.00", "C 2.46 -2.84 0.00", "C 1.23 -0.71 0.01", "C 2.46 -1.42 0.01", "C 2.46 1.42 0.01", "C 3.68 0.71 0.01", "C 1.23 3.55 0.00", "C 2.46 2.84 0.01", "C 3.68 -0.71 0.01", "C -3.68 0.71 0.00", "C -2.46 -2.84 0.00", "C -1.23 -3.55 0.00", "C -3.68 -0.71 0.00", "C -2.46 -1.42 0.00", "C -2.46 1.42 0.00", "C -1.23 0.71 0.00", "C -2.46 2.84 -0.01", "C 0.00 -2.84 0.01", "C 1.23 -3.55 0.00", "C -1.23 -0.71 0.00", "C 0.00 -1.42 0.01"], "landing_from_above": ["Se -0.02 0.00 3.20", "C 0.00 1.42 -0.01", "C 1.23 0.71 -0.02", "C -1.23 3.55 0.00", "C 0.00 2.84 -0.01", "C 2.46 -2.84 0.00", "C 1.23 -0.71 -0.02", "C 2.46 -1.42 -0.01", "C 2.46 1.42 -0.01", "C 3.68 0.71 0.00", "C 1.23 3.54 0.00", "C 2.46 2.84 0.00", "C 3.68 -0.71 0.00", "C -3.68 0.71 0.00", "C -2.46 -2.84 0.00", "C -1.23 -3.55 0.00", "C -3.68 -0.71 0.00", "C -2.46 -1.42 -0.01", "C -2.46 1.42 -0.01", "C -1.23 0.71 -0.01", "C -2.46 2.84 0.00", "C 0.00 -2.84 -0.01", "C 1.23 -3.55 0.00", "C -1.23 -0.71 -0.01", "C 0.00 -1.42 -0.01"], "top_of_the_path": ["Se -0.73 0.00 -0.76", "C 0.30 1.37 -0.09", "C 1.41 0.72 0.42", "C -1.21 3.44 -0.39", "C 0.07 2.76 -0.17", "C 2.51 -2.85 0.40", "C 1.41 -0.72 0.42", "C 2.57 -1.45 0.62", "C 2.57 1.45 0.62", "C 3.78 0.72 0.74", "C 1.27 3.51 0.11", "C 2.51 2.85 0.40", "C 3.78 -0.72 0.74", "C -3.90 0.72 -0.73", "C -2.50 -2.80 -0.61", "C -1.21 -3.44 -0.39", "C -3.90 -0.72 -0.73", "C -2.76 -1.45 -1.14", "C -2.76 1.45 -1.14", "C -1.91 0.77 -2.05", "C -2.50 2.80 -0.61", "C 0.07 -2.76 -0.17", "C 1.27 -3.51 0.11", "C -1.91 -0.76 -2.05", "C 0.30 -1.37 -0.09"]}, "run_times": ["r²SCAN+rVV10 relaxations of the perfect sheet's unit in VASP, at eight lattice constants (2 atoms): 292 s on 8 vCPUs (AMD EPYC).", "r²SCAN+rVV10 relaxation in VASP, with any trials of other spin states, 6 runs (72 to 73 atoms): 331 to 22,237 s each on 16 vCPUs (AMD EPYC, Intel Xeon).", "a search for resting places and paths, by the learned potential PET-MAD-S 1.6 (73 atoms): 642 s on 8 vCPUs (AMD EPYC).", "r²SCAN+rVV10 relaxation of one image across its path, in VASP, 39 runs (73 atoms): 798 to 10,880 s each on 16 vCPUs (AMD EPYC, Intel Xeon).", "r²SCAN+rVV10 search for the lowest crossing of two spin states, in VASP (73 atoms): 18,310 s on 16 vCPUs (AMD EPYC).", "r²SCAN+rVV10 search for a saddle in VASP, which didn't settle (73 atoms): 25,348 s on 16 vCPUs (AMD EPYC).", "r²SCAN+rVV10 search for a saddle in VASP, with the guest's vibrations and any trials of other spin states there (73 atoms): 3,507 s on 16 vCPUs (AMD EPYC).", "single points in VASP, with any trials of other spin states, by r²SCAN+rVV10, rev-vdW-DF2, RPBE+D3(0), 3 runs (72 to 73 atoms): 2,871 to 12,651 s each on 16 vCPUs (AMD EPYC, Intel Xeon).", "single points in VASP, with any trials of other spin states, by r²SCAN+rVV10, HSE06+D3(BJ), 3 runs (72 to 73 atoms): 2,359 to 9,586 s each on 32 vCPUs (AMD EPYC).", "single points in VASP, with any trials of other spin states, by r²SCAN+rVV10 (72 atoms): 8,376 s on 16 vCPUs (AMD EPYC).", "the guest's vibrations by finite differences, in r²SCAN+rVV10, in VASP (73 atoms): 3,888 s on 16 vCPUs (AMD EPYC).", "single points in VASP, with any trials of other spin states, by r²SCAN+rVV10, rev-vdW-DF2, RPBE+D3(0) (1 atoms): 511 s on 8 vCPUs (AMD EPYC).", "single points in VASP, with any trials of other spin states, by r²SCAN+rVV10, HSE06+D3(BJ) (1 atoms): 389 s on 8 vCPUs (AMD EPYC).", "single points in VASP, with any trials of other spin states, by r²SCAN+rVV10 (1 atoms): 141 s on 8 vCPUs (AMD EPYC)."]}